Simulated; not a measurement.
{"guest": "H", "face": "CoSi₂(110)", "about": "H on the face and between the atoms under it. That bears on whether it gathers at the face of a growing film of CoSi2, or is buried in it. The face was cut from the crystal with a = 5.35 Å, with Co and Si outermost.", "coverage": "8 H atoms in the cell, or 9.9 on each nm². One goes under the face while the others stay on their sites.", "method": "Plane-wave PAW DFT in VASP 6.6.1, with its usual datasets at 450 eV. rev-vdW-DF2 made the structures, from the proposals of the learned potential PET-MAD. RPBE, BEEF-vdW and r²SCAN+rVV10 are single points on those, with all lengths scaled to each one's own lattice. The face is an ideal one, in a small cell with no other defect, and energies are electronic unless they say otherwise. The slab is Co24Si48, 9.5 Å thick with its lowest 24 atoms held, in a cell of 0.81 nm² by 23 Å. Its k-mesh is 2×2 shifted for structures and 4×4 shifted for energies, which are extrapolated from a Gaussian smearing of 0.2 eV, and have a dipole correction. The slab's runs have no spin, and each state was tested for a magnet from one start in rev-vdW-DF2. Against rev-vdW-DF2's, lengths are +0.7% in RPBE, +0.2% in BEEF-vdW, -0.7% in r²SCAN+rVV10. A depth is measured from the surface that a ball of radius 4 Å traces as it rolls over the film's nuclei. An atom is on the face where that is negative, shallow down to 2.15 Å, and deep from there to 4.3 Å.", "search": "PET-MAD relaxed 64 layers on the lone atom's sites, and DFT 2 of them. The layer is the lowest whose atoms all stay apart and on the face. The atom that goes under is PET-MAD's most weakly bound, among those whose removal moves no other by over 0.9 Å, if there are any. PET-MAD relaxed 480 starts of that atom, on the face and under it, and found 96 minima that leave the other atoms on their sites. DFT relaxed the lowest few of each zone, and also started in up to three shallow holes where PET-MAD has no minimum. A zone's state is the lowest that ended there. Any structure in which whole planes of the film had slid was set aside, even if lower, since these values are for the unfaulted film. PET-MAD then tried 96 bands between near minima, and 48 pushes of the atom. A top is the highest saddle that DFT converged on the lowest route that was found between two states, and was followed down on both sides. A route may begin at any site on the face whose depth is less than −0.8 Å, since moves along the face are taken to be easier. A lower state or route may exist, and a hop this near the face needn't have the bulk's barrier. Last, as a test, each buried state with a film atom over 0.6 Å off its clean site was shaken at random, by about 0.08 Å an atom, and relaxed again. One such shake can miss an unstable state.", "known_errors": ["Our check against measurements, mostly quoted ones, had only lone atoms in pure metals, with no halogen and only two on a lattice site. It added the interstitials' zero-point energies. For the deepest H's energy against the enthalpy of solution in the bulk, in 14 cases (H), rev-vdW-DF2 was off by a mean 0.11 eV (24% of their mean size), and by 21% in the changes between them, which met our mark. The first figure is 42% in RPBE, 52% in BEEF-vdW and 23% in r²SCAN+rVV10. For the face's state against the deepest, beside the enthalpy of segregation, in 15 cases (C, S, Si and H), rev-vdW-DF2 was off by a mean 0.29 eV (23% of their mean size), and by 56% in the changes between them, which missed our mark. The first figure is 25% in RPBE, 25% in BEEF-vdW and 30% in r²SCAN+rVV10. Those on a lattice site were off by 0.70 eV (50%) and 0.75 eV (79%), against measurements that we had marked beforehand as weak.", "For the barriers against measured ones, most of which are of diffusion in the bulk and were set beside the inner hop's, in 15 cases (C, H, N and O), rev-vdW-DF2 was off by a mean 0.24 eV (18% of their mean size), and by 34% in the changes between them, which missed our mark. The first figure is 17% in RPBE, 19% in BEEF-vdW and 19% in r²SCAN+rVV10.", "In random samples, the differences between a case's states and tops moved by a mean 0.01 eV (1% of their mean size) and at most 0.10 eV, in 174 cases, with two more k-points each way in rev-vdW-DF2. Lone atoms' formation energies then moved by a mean 0.01 eV (1% of their mean size) and at most 0.14 eV, in 171 cases. The Bader charges' grid wasn't tested.", "Our DFT code, a second code with its own datasets, differed on the energies between states and tops by a mean 0.02 eV (1% of their mean size) and at most 0.14 eV, in 122 cases, and in r²SCAN+rVV10 by a mean 0.02 eV (1% of their mean size) and at most 0.15 eV, in 122 cases. It didn't repeat the formation energies.", "On lattice sites, a larger slab moved those differences in rev-vdW-DF2 by a mean 0.11 eV (13% of their mean size) and at most 0.53 eV, in 18 cases, and the formation energies by a mean 0.09 eV (5% of their mean size) and at most 0.59 eV, in 20 cases.", "Between the atoms, a larger slab moved those differences in rev-vdW-DF2 by a mean 0.08 eV (4% of their mean size) and at most 0.37 eV, in 9 cases, and the formation energies by a mean 0.05 eV (4% of their mean size) and at most 0.20 eV, in 9 cases.", "With three times the starts, on the same potential, 1 of 119 states and 1 of 15 tops were new or over 0.05 eV lower."], "states": {"on the face": {"mean_formation_energy_eV": {"from": "½ H2, in the gas", "rev-vdW-DF2": -0.3, "RPBE": -0.17, "BEEF-vdW": -0.16, "r²SCAN+rVV10": -0.43, "range": "0.27 eV, 102% of their mean size", "signs": "agree"}, "in_rev-vdW-DF2": {"depth_Å": -1.37, "height_over_the_clean_face's_outermost_atoms_Å": 1.09, "nearest_neighbours_Å": {"Co": [1.67], "Si": [1.68]}, "nearest_other_guest_Å": 2.31, "bader_charge_e": -0.44, "largest_move_of_a_film_atom_Å": 0.14, "strain_energy_of_the_film_without_its_guests_on_the_structures_mesh_eV": 0.26, "wavenumbers_cm-1": "632 931 1413", "it_and_its_neighbours_Å": "H 0.00 0.00 1.09; Co -1.19 -0.52 0.04; Si 1.11 -0.59 -0.02; H -4.37 0.44 1.09; H 1.97 -1.51 1.12; H 1.92 5.10 1.13; H -1.47 -1.78 1.02; H -4.18 2.91 1.12; H 1.77 -3.94 1.12; H 1.85 2.57 1.13"}}, "shallow": {"energy_over_that_on_the_face_eV": {"rev-vdW-DF2": 1.19, "RPBE": 1.21, "BEEF-vdW": 1.24, "r²SCAN+rVV10": 1.38, "range": "0.19 eV, 15% of their mean size", "signs": "agree"}, "in_rev-vdW-DF2": {"depth_Å": 0.82, "height_over_the_clean_face's_outermost_atoms_Å": -0.94, "nearest_neighbours_Å": {"Co": [1.69, 1.9], "Si": [1.71, 1.8]}, "nearest_other_guest_Å": 2.15, "bader_charge_e": -0.47, "largest_move_of_a_film_atom_Å": 0.7, "strain_energy_of_the_film_without_its_guests_on_the_structures_mesh_eV": 0.91, "wavenumbers_cm-1": "548 772 1430", "it_and_its_neighbours_Å": "H 0.00 0.00 -0.94; Co 0.20 1.44 -1.80; Si 1.11 -0.74 -2.02; Si -0.70 0.82 0.50; Co 0.23 -1.62 0.02; H 3.12 1.39 1.11; H 0.25 -0.39 1.16; H 3.47 -2.68 1.10; H -3.04 -0.84 1.10; H 3.39 3.85 1.13; H 0.17 -2.90 1.07; H 0.11 3.78 1.18"}}, "deep": {"energy_over_that_on_the_face_eV": {"rev-vdW-DF2": 1.24, "RPBE": 1.24, "BEEF-vdW": 1.29, "r²SCAN+rVV10": 1.41, "range": "0.17 eV, 13% of their mean size", "signs": "agree"}, "in_rev-vdW-DF2": {"depth_Å": 2.49, "height_over_the_clean_face's_outermost_atoms_Å": -3.09, "nearest_neighbours_Å": {"Co": [1.47]}, "nearest_other_guest_Å": 4.8, "bader_charge_e": -0.24, "largest_move_of_a_film_atom_Å": 0.19, "strain_energy_of_the_film_without_its_guests_on_the_structures_mesh_eV": 0.42, "wavenumbers_cm-1": "616 640 2019", "it_and_its_neighbours_Å": "H 0.00 0.00 -3.09; Co -0.82 0.62 -2.04; H -4.03 -1.65 1.12; H 2.33 -3.68 1.12; H 2.21 3.03 1.14; H -1.10 -3.89 1.08; H -3.86 0.81 1.14; H -1.02 2.72 1.13; H 2.15 0.50 1.17"}}}, "barriers": {"rates": "By transition-state theory for one atom, at kT/h over the highest in free energy of the top and the two states, with no tunnelling or count of equivalent paths. Only that atom vibrates, harmonically and as in rev-vdW-DF2, with modes under 50 cm⁻¹ raised to that. At a top it has the two modes across its own motion.", "°C": [200, 300, 400], "from the face to the shallow state": {"route": "PET-MAD's route has 3 saddles, of which DFT tried the highest 2. DFT tried the tops of 3 routes.", "inward": {"barrier_eV": {"rev-vdW-DF2": 1.27, "RPBE": 1.29, "BEEF-vdW": 1.35, "r²SCAN+rVV10": 1.44, "range": "0.17 eV, 13% of their mean size"}, "rev-vdW-DF2_zero_point_change_to_the_top_eV": -0.04, "rev-vdW-DF2_prefactor_at_300_°C_per_s": "1.1e+13", "log10_rate_constant_per_s": {"rev-vdW-DF2": [-0.1, 2.2, 3.9], "RPBE": [-0.4, 2.0, 3.7], "BEEF-vdW": [-1.0, 1.5, 3.2], "r²SCAN+rVV10": [-2.0, 0.7, 2.6], "range": [1.9, 1.5, 1.3]}}, "outward": {"barrier_eV": {"rev-vdW-DF2": 0.08, "RPBE": 0.08, "BEEF-vdW": 0.12, "r²SCAN+rVV10": 0.06, "range": "0.06 eV, of values near zero"}, "rev-vdW-DF2_zero_point_change_to_the_top_eV": -0.02, "rev-vdW-DF2_prefactor_at_300_°C_per_s": "9.7e+12", "log10_rate_constant_per_s": {"rev-vdW-DF2": [12.3, 12.5, 12.6], "RPBE": [12.3, 12.5, 12.6], "BEEF-vdW": [11.9, 12.2, 12.3], "r²SCAN+rVV10": [12.6, 12.7, 12.8], "range": [0.7, 0.5, 0.5]}}, "top_in_rev-vdW-DF2": {"depth_Å": 1.57, "height_over_the_clean_face's_outermost_atoms_Å": -1.5, "nearest_neighbours_Å": {"Co": [1.5], "Si": [1.86, 1.92]}, "nearest_other_guest_Å": 3.49, "bader_charge_e": -0.36, "largest_move_of_a_film_atom_Å": 0.38, "strain_energy_of_the_film_without_its_guests_on_the_structures_mesh_eV": 0.55, "wavenumbers_cm-1": "596 1780", "it_and_its_neighbours_Å": "H 0.00 0.00 -1.50; Co 0.93 1.10 -1.92; Si 0.28 0.12 0.33; Si -1.44 1.20 -1.89; H 3.99 0.97 1.13; H 1.64 -1.33 1.27; H 4.12 -3.10 1.13; H -2.25 -1.21 1.07; H 4.09 3.51 1.13; H 0.81 -3.36 1.08; H 0.84 3.20 1.14"}, "minima_on_its_two_sides_in_rev-vdW-DF2": {"outer": {"is": "with a further guest on another site", "depth_Å": 1.61, "eV_against_the_top_on_the_structures_mesh": -0.12}, "inner": {"is": "shallow", "depth_Å": 1.61, "eV_against_the_top_on_the_structures_mesh": -0.04}}}, "from the shallow state to the deep state": {"route": "PET-MAD's route has 4 saddles, of which DFT tried the highest 4. DFT tried the tops of 3 routes.", "inward": {"barrier_eV": {"rev-vdW-DF2": 0.29, "RPBE": 0.24, "BEEF-vdW": 0.26, "r²SCAN+rVV10": 0.23, "range": "0.06 eV, 24% of their mean size"}, "rev-vdW-DF2_zero_point_change_to_the_top_eV": -0.02, "rev-vdW-DF2_prefactor_at_300_°C_per_s": "8.6e+12", "log10_rate_constant_per_s": {"rev-vdW-DF2": [10.0, 10.6, 10.9], "RPBE": [10.6, 11.0, 11.3], "BEEF-vdW": [10.3, 10.8, 11.1], "r²SCAN+rVV10": [10.6, 11.1, 11.4], "range": [0.6, 0.5, 0.5]}}, "outward": {"barrier_eV": {"rev-vdW-DF2": 0.24, "RPBE": 0.21, "BEEF-vdW": 0.21, "r²SCAN+rVV10": 0.2, "range": "0.04 eV, 19% of their mean size"}, "rev-vdW-DF2_zero_point_change_to_the_top_eV": -0.05, "rev-vdW-DF2_prefactor_at_300_°C_per_s": "8.6e+12", "log10_rate_constant_per_s": {"rev-vdW-DF2": [10.9, 11.3, 11.6], "RPBE": [11.2, 11.5, 11.8], "BEEF-vdW": [11.2, 11.6, 11.8], "r²SCAN+rVV10": [11.3, 11.6, 11.8], "range": [0.4, 0.3, 0.2]}}, "top_in_rev-vdW-DF2": {"depth_Å": 2.31, "height_over_the_clean_face's_outermost_atoms_Å": -2.57, "nearest_neighbours_Å": {"Co": [1.63, 1.98], "Si": [1.68, 1.69]}, "nearest_other_guest_Å": 4.24, "bader_charge_e": -0.52, "largest_move_of_a_film_atom_Å": 0.37, "strain_energy_of_the_film_without_its_guests_on_the_structures_mesh_eV": 0.72, "wavenumbers_cm-1": "852 1584", "it_and_its_neighbours_Å": "H 0.00 0.00 -2.57; Co 1.32 0.74 -1.96; Si 0.81 -0.39 -3.99; Si -1.10 0.89 -1.66; Co -1.58 -0.31 -3.72; H 4.33 0.58 1.13; H 1.60 -1.28 1.14; H 1.49 5.25 1.10; H -1.79 -1.61 1.14; H 4.43 3.12 1.16; H 1.29 -3.62 1.16; H 1.22 2.88 1.14"}, "minima_on_its_two_sides_in_rev-vdW-DF2": {"outer": {"is": "shallow", "depth_Å": 1.65, "eV_against_the_top_on_the_structures_mesh": -0.27}, "inner": {"is": "deep", "depth_Å": 2.44, "eV_against_the_top_on_the_structures_mesh": -0.01}}}}, "doubts": ["Some of these results are doubtful; see the notes after them."], "notes_on_the_results": {"doubts": ["The state on the face isn't the lowest that was found. A structure with a further guest on another site lies 0.19 eV lower, in rev-vdW-DF2 on the structures' mesh, and such structures weren't sought for themselves.", "The top before the shallow state is mainly a motion of other atoms than the one that goes in, so its prefactors are rough."]}, "run_times": ["rev-vdW-DF2 single points on a crystal at several volumes in VASP (3 atoms): 390 s on 16 vCPUs (AMD EPYC).", "RPBE single points on a crystal at several volumes in VASP (3 atoms): 37 s on 16 vCPUs (AMD EPYC).", "BEEF-vdW single points on a crystal at several volumes in VASP (3 atoms): 445 s on 16 vCPUs (AMD EPYC).", "r²SCAN+rVV10 single points on a crystal at several volumes in VASP (3 atoms): 148 s on 16 vCPUs (AMD EPYC).", "a search with the learned potential PET-MAD, 9 runs (72 to 80 atoms): 25 to 5,434 s each on 16 vCPUs (AMD EPYC, Intel Xeon).", "rev-vdW-DF2 relaxation of a slab in VASP, with the learned potential PET-MAD choosing the steps, 21 runs (72 to 80 atoms): 231 to 1,519 s each on 16 vCPUs (AMD EPYC, Intel Xeon).", "rev-vdW-DF2 single point on a slab in VASP, with Bader's charges by critic2, 11 runs (72 to 80 atoms): 532 to 1,188 s each on 16 vCPUs (AMD EPYC, Intel Xeon).", "RPBE, BEEF-vdW and r²SCAN+rVV10 single points on a slab in VASP, 6 runs (72 to 80 atoms): 2,186 to 5,074 s each on 16 vCPUs (AMD EPYC).", "rev-vdW-DF2 test for spin in VASP (72 atoms): 1,066 s on 16 vCPUs (AMD EPYC).", "rev-vdW-DF2 test for spin, force constants of a guest, and single point without it in VASP, 5 runs (80 atoms): 1,040 to 1,260 s each on 16 vCPUs (AMD EPYC, Intel Xeon).", "rev-vdW-DF2 search for a saddle in VASP, with the learned potential PET-MAD choosing the steps, 12 runs (80 atoms): 564 to 1,054 s each on 16 vCPUs (AMD EPYC, Intel Xeon).", "rev-vdW-DF2 relaxations from a saddle's two sides in VASP, with the learned potential PET-MAD choosing the steps, 2 runs (80 atoms): 664 to 795 s each on 16 vCPUs (AMD EPYC).", "rev-vdW-DF2 band between two minima in VASP, with the learned potential PET-MAD choosing the steps (80 atoms): 2,848 s on 32 vCPUs (AMD EPYC).", "rev-vdW-DF2 relaxation of a molecule, and its single points in four functionals, in VASP (2 atoms): 132 s on 16 vCPUs (AMD EPYC)."]}